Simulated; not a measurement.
{"formula": "Y2MgPdO6", "space_group": "R-3", "property": "refractive index and optical absorption", "method": {"name": "r²SCAN by independent particles, moved to HSE06's gap, without excitons, local fields, phonons or spin–orbit coupling", "program": "dft", "known_error": "In our tests on 54 crystals with direct gaps over 1.2 eV, it missed the refractive index measured below the gap by 3% on average, while Abbe numbers were about a quarter too high, and absorption near the edge was often only half the measured."}, "notes": ["If this gap lies between the filled and the empty d levels of Pd, excitations within that shell can absorb light far below it.", "The onsets share the error of HSE06's gap. We have no test on such crystals, and in our tests on nine compounds of Pd, Pt or Ir without moments, none an oxide, fluoride or chloride, HSE06 missed the measured gap by 0.3 eV on average, either way.", "Coordinates of k are in the reciprocal axes of the conventional cell.", "The remaining notes are on the crystal's structure and ground state.", "In our tests on compounds of Rh, Ir, Pd, Pt or Au with oxygen or a halogen, the gap in r²SCAN was typically 30 to 50% narrower than HSE06's, which may itself be too wide."], "values": {"refractive_index_at_long_wavelengths": 2.21, "electronic_permittivity": 4.9, "refractive_index_at_589_nm": 2.3, "refractive_index_at_589_nm_by_polarisation": {"across c": 2.3, "along c": 2.29}, "birefringence_at_long_wavelengths": 0.021, "birefringence_at_589_nm": 0.015, "abbe_number": 19, "onset_of_direct_absorption_at_1_per_μm_eV": 3.89, "onset_above_band_gap_eV": 0.19, "onset_of_direct_absorption_at_10_per_μm_eV": 4.22, "direct_absorption_at_589_nm_per_μm": 0, "efficiency_of_an_ideal_solar_cell_0.5_μm_thick_by_direct_absorption_percent": 0.2}, "structure": {"cell": {"a": 5.539, "c": 12.99}, "sites": [["Y", "6c", 0, 0, 0.2634], ["Mg", "3a", 0, 0, 0], ["Pd", "3b", 0, 0, 0.5], ["O", "18f", 0.0141, 0.4066, 0.2539]], "relaxed_in": "r²SCAN", "starting_structure": "a calculated one from the Alexandria database"}, "ground_state": {"method": "r²SCAN", "program": "dft", "energy_above_hull_meV_per_atom": 79, "magnetic_order": "none"}, "notes_on_the_results": {"notes": ["Every transition is moved up by 1.36 eV, which makes the least direct gap 3.70 eV, as in HSE06. That is also its band gap.", "The transition across r²SCAN's least direct gap, at the zone-boundary point k = (0, 0.5, 1), is forbidden or nearly so: its Kane energy 2|p|²/m is under 0.01 eV. The first transition at that point whose mean Kane energy is 1 eV or more lies 1.56 eV higher.", "The polarisations' onsets lie close together: their spread, from where one reaches 1 per μm to where all do, is 0.02 eV.", "Up to 11 eV, the mean ε₂, smoothed by 0.1 eV, has peaks of 8.2 at 5.4 eV, 4.7 at 7.7 eV and 5.1 at 9.6 eV.", "The remaining notes are on the crystal's structure and ground state.", "Another structure of this formula, one from Alexandria in space group P2_1/c, lies 69 meV per atom below the crystal."]}, "run_times": {"this_property": ["HSE06 single point with band energies (10 atoms, 80 k-points, bands at 2 k-points): 17 s on 16 vCPUs (AMD EPYC).", "r²SCAN single point with independent-particle optics (10 atoms, 162 k-points, 86 bands, k·p interpolation between the k-points): 49 s on 4 vCPUs (Intel Xeon).", "r²SCAN single point with independent-particle optics (10 atoms, 162 k-points, 1 k-point for the optics, 30 empty bands): 16 s on 4 vCPUs (Intel Xeon).", "Together these used 8.9 vCPU-minutes."]}}